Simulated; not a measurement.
{"formula": "K3V3O8", "space_group": "P-3m1", "property": "magnetocrystalline anisotropy and orbital moments", "method": {"name": "r²SCAN with spin–orbit coupling, in the projected form, by second variation", "program": "dft", "known_error": "Our tests hardly cover such a crystal, and so don't give its error. r²SCAN has no unique form for spins that can tilt. On 60 random magnets with small cells, in the DFT code but with older PAW data and coarser k-meshes, the spin–orbit part in its multicollinear form, which we trust less, differed from the projected form's by a median of 21%, and had the other sign for 6. In the projected form, second variation came within 10% of self-consistent runs for 56 of the 58 of those that had both."}, "notes": ["These values belong to the calculated collinear order, which may well not be the real one, and another order would have others.", "The anisotropy is for 0 K, and includes the dipolar energy. We haven't tested the orbital moments against measurements.", "The remaining notes are on the crystal's structure and ground state.", "The measured crystal that matches it was made under high pressure, and may be only metastable at normal pressure.", "In our tests on oxides, the gap in r²SCAN with a U missed measured ones by 0.5 eV on average, and was about as often too wide as too narrow.", "r²SCAN+U can choose the wrong magnetic order, or give one to a crystal that really has none."], "caution": "Some of these results are doubtful; see the notes after them.", "structure": {"cell": {"a": 5.641, "c": 7.375}, "sites": [["K", "1a", 0, 0, 0], ["K", "2d", "1/3", "2/3", 0.3152], ["V", "1b", 0, 0, 0.5], ["V", "2d", "1/3", "2/3", 0.743], ["O", "2d", "1/3", "2/3", 0.9662], ["O", "6i", 0.1667, 0.8333, 0.6608]], "relaxed_in": "r²SCAN+U (U = 1 eV on V)", "starting_structure": "a measured one from the Crystallography Open Database"}, "values": {"anisotropy_constant_MJ_per_m3": -0.089, "anisotropy_energy_meV_per_magnetic_atom": -0.11, "easy_plane_at_right_angles_to": "[0.01 0.02 1]", "direction_is_clear_of_the_known_error": null, "orbital_moments_μB": {"spins along [0.01 0.02 1]": {"V1": -0.029}, "spins along a": {"V1": -0.037}}}, "ground_state": {"method": "r²SCAN+U", "program": "dft", "energy_above_hull_meV_per_atom": 0, "magnetic_order": "antiferromagnetic"}, "notes_on_the_results": {"notes": ["In the calculated order, spins are opposed in 2/3 of the V1–V1 pairs at 5.64 Å and in all at 7.38 Å. An element's sites are numbered as they come in the structure. The real crystal's pattern can be another.", "These values may be far off, even in sign, since it is an insulator whose V has 2 of one spin's d orbitals, and none of the other's, over 80% full.", "Spin–orbit coupling is added to the collinear state by second variation. In r²SCAN the spin moments within atomic spheres are V1 ±1.44 μB. This calculation leaves out the U, so its moments and gap differ from the ground state's. Without spin–orbit coupling, and on a rough k-mesh, the gap is about 0.9 eV.", "The spins come out lying in the plane at right angles to [0.01 0.02 1]. Along [0.01 0.02 1] they cost 0.112 meV per magnetic atom more, so K = −0.089 MJ/m³. In our tests on insulators semilocal functionals have missed by as much as this K, so which direction is easiest is in some doubt. The order has less symmetry than the crystal, and this is for the domain whose spins are reversed by the shortest step along [110] and kept by that along a.", "In meV per magnetic atom, the energy along a less that along [0.01 0.02 1] is made of −0.110 from spin–orbit coupling in second variation and −0.003 from the dipolar fields between the atoms (without a sample's shape). Half the change in each element's spin–orbit energy is K +0.001, V −0.105, O −0.005. That splits what two elements cause together equally between them, and would add up to the first part if second order were exact.", "Orbital moments are means over a site's atoms, projected on orthogonalised (Löwdin) atomic orbitals, in second variation, and positive where parallel to the atom's spin.", "The dipolar part is summed over the spin density of the run without spin–orbit coupling. It leaves out each atom's field on itself, taking an atom to be all the points that lie nearest to it. With touching spheres as the atoms, it would be −0.006 meV per magnetic atom, in place of −0.003.", "In its projected form, r²SCAN sees the spin density only along the direction that is being tested, so a tilt of the spins away from that direction has no exchange field.", "The finest k-mesh has 360 points, with a smearing of 0.05 eV. The directions are compared by their free energies at that smearing. The PAW data and the cutoff, of 594 eV, are the defaults of the DFT code."]}, "run_times": {"this_property": ["r²SCAN single point, 2 runs (28 atoms, spin-polarised): 18 s (45 k-points) and 23 s (36 k-points) on 8 vCPUs (Intel Xeon).", "NumPy and SciPy, dipolar sum over the spin density: 11 s on 8 vCPUs (Intel Xeon).", "r²SCAN single point with force-theorem magnetic anisotropy, continued from the converged state (28 atoms, 45 k-points, 360-point k-mesh for the non-self-consistent bands, spin-polarised): 4.3 min on 8 vCPUs (Intel Xeon).", "Together these used 42 vCPU-minutes."]}}